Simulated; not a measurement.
{"formula": "Sr3AcFe2O8", "space_group": "Amm2", "property": "lattice thermal conductivity", "of": {"temperature_K": 600}, "method": {"name": "the phonons' Boltzmann equation with three-phonon, four-phonon and isotope scattering but none by spins, and wave-like tunnelling between branches, on forces from r²SCAN+U", "program": "The DFT code, phono3py 4.13 and FourPhonon 1.3, with our own scripts for the force constants", "known_error": "Our test against measurement left out runs that failed such a check."}, "notes": ["The crystal is taken as perfectly ordered, and any mixing of its elements on one kind of site, as in a solid solution, would usually lower the conductivity, and greatly if their masses differ widely.", "An element's sites are numbered in the order in which the structure lists them.", "Ac is taken as one isotope, and the defects that radioactive decay leaves in a real crystal, which lower its conductivity, are left out.", "Wavevectors q are in the reciprocal axes of the conventional cell.", "The vibrations are calculated without spin–orbit coupling, which can shift them with such heavy atoms.", "The remaining notes are on the crystal's structure and ground state.", "In our tests on oxides, the gap in r²SCAN with a U missed measured ones by 0.5 eV on average, and was about as often too wide as too narrow.", "r²SCAN+U can choose the wrong magnetic order, or give one to a crystal that really has none."], "caution": "Some of these results are doubtful; see the notes after them.", "values": {"conductivity_W_per_m_K": null}, "structure": {"cell": {"a": 5.484, "b": 5.484, "c": 12.732}, "sites": [["Sr", "2a", 0, 0, 0], ["Sr", "2a", 0, 0, 0.2835], ["Sr", "2b", 0.5, 0, 0.4977], ["Fe", "2a", 0, 0, 0.6352], ["Fe", "2b", 0.5, 0, 0.1382], ["Ac", "2b", 0.5, 0, 0.7845], ["O", "2a", 0, 0, 0.4803], ["O", "2a", 0, 0, 0.8026], ["O", "2b", 0.5, 0, 0.3021], ["O", "2b", 0.5, 0, 0.9783], ["O", "8f", 0.2537, 0.2493, 0.1415]], "relaxed_in": "r²SCAN+U (U = 2.5 eV on Fe)", "starting_structure": "a guess, made by putting other elements into another crystal's structure, and relaxing or resizing it with learned potentials"}, "ground_state": {"method": "r²SCAN+U", "program": "dft", "energy_above_hull_meV_per_atom": 4, "magnetic_order": "antiferromagnetic"}, "notes_on_the_results": {"notes": ["The conductivity isn't settled, since the fitted force constants miss the cubic forces by 31.3%, where the limit is 25%. That is a failure of the fit, which in a magnet or a metal can come of the electrons changing their state as the atoms move.", "The solution itself came to 2.43 W/(m K), as a mean over directions. That and the figures below may be far off, and count as no values. The force constants were fitted to the forces in 26 randomly displaced supercells, without the long-range forces of Born charges, which couldn't be calculated.", "By direction, the solution came to 2.48 W/(m K) along a, 2.57 along b and 2.25 along c.", "The forces are those of the antiferromagnetic state that was calculated, at 0 K. Its spins or orbitals then have less symmetry than the crystal, so the fit averages the force constants over their domains, and misses the harmonic forces by 9.3%. Heat that the spins carry is left out, and so is their scattering of phonons. That scattering would lower the lattice's part, above all where the spins are disordered. In our test at 300 K, MnF₂, MnO and MnTe, and NiO and Fe₂O₃ with a U, came out at 0.7 to 1.4 times their measured conductivities, but Cr₂O₃ at 3.4 times.", "The heat capacity is 2.90 MJ/(m³ K). In displacements as large as classical thermal motion's, the cubic forces are 23% of the harmonic ones. The strongest bonds set that figure, which says little of a loosely held atom. Over all the modes, most of which carry little heat, the phonons' widths are on average 6.3% of their frequencies. Four-phonon collisions make 10% of the scattering of those that carry the heat.", "Half of the heat is carried by phonons below 54 cm⁻¹, and nine tenths below 278, in a spectrum that reaches 592. Half is carried by free paths of over 26 nm, in modes that hold 0.38% of the heat capacity. Half is carried by phonons that are faster than 3.1 km/s, and half by those that live longer than 6.9 ps. These medians follow whichever modes still carry the heat, so more scattering can raise them.", "By frequency, in steps of 50 cm⁻¹ from zero, the shares of the heat are 43, 32, 6, 4, 4, 2, 2 and 3%, with 5% above 400. By branch, counted from the lowest at each wavevector, the first 6 carry 21, 31, 23, 1, 1 and 0%, and the other 36 together 23%.", "These are the 8 modes with the largest shares of the heat on this mesh of 486 wavevectors, each with its number of equivalent wavevectors, its frequency, speed and lifetime, and their joint share: branch 2 at q = (0, 1/9, 0), ×2, 23 cm⁻¹, 3.4 km/s, 45 ps, 4.0%; branch 1 at q = (0, 0, 1/3), ×2, 27 cm⁻¹, 3.0 km/s, 34 ps, 3.5%; branch 3 at q = (1/9, 1/9, 1/3), ×8, 74 cm⁻¹, 4.7 km/s, 5.5 ps, 3.4%; branch 3 at q = (0, 1/9, 1/3), ×4, 64 cm⁻¹, 5.3 km/s, 7.0 ps, 3.3%; branch 1 at q = (1/9, 0, 0), ×2, 22 cm⁻¹, 3.3 km/s, 36 ps, 3.1%; branch 3 at q = (1/9, 0, 1/3), ×4, 64 cm⁻¹, 5.2 km/s, 6.7 ps, 3.0%; branch 3 at q = (0, 1/9, 0), ×2, 40 cm⁻¹, 5.5 km/s, 12 ps, 2.9%; branch 3 at q = (1/9, 1/9, 0), ×4, 54 cm⁻¹, 4.9 km/s, 8.0 ps, 2.8%. The modes nearest Γ also stand for the longer waves that the mesh misses, so their shares, and those of the lowest frequencies, depend on the mesh.", "It would be 8% higher without four-phonon scattering, the same with one isotope of each element, and the same by relaxation times, which treat every collision as resisting the flow. Tunnelling between modes gives 25% of it, or 0.60 W/(m K), which is left out of the shares of the heat above. Our own correction for the longest sound waves, which phono3py's mesh samples poorly, gives 14% of the conductivity. In grains of 100 nm, whose walls scatter every phonon, it is 1.97 W/(m K), or 81% as much. That includes 0.60 W/(m K) of tunnelling, which was calculated again with the walls' scattering added to the modes' widths. Of the heat in those grains, tunnelling aside, half is carried below 64 cm⁻¹ and nine tenths below 349, and the lowest three branches carry 67%. With tunnelling, the conductivity within such a grain is 2.05 W/(m K) along a, 2.09 along b and 1.78 along c. Tunnelling isn't calculated again for the mean values without four-phonon scattering and with one isotope of each element, but is held at 0.60 W/(m K).", "By the fitted force constants, the lowest optical mode at Γ is 95 cm⁻¹, moving the atoms mostly along a, with 51% of its kinetic energy on Ac, 31% on Sr (27% on Sr3) and 16% on O; and the lowest mode of the waves that double the cell, at q = (1/2, 0, 1), is 61 cm⁻¹, with 65% of its kinetic energy on Ac, 16% on Sr (11% on Sr3) and 12% on Fe (12% on Fe1). A mode can be low because its atoms are heavy, so these shares needn't show which atom is held most loosely.", "At 600 K its phonons are strongly damped. Heat then also shifts their frequencies, which is left out, and can change the value by a third or more.", "A separate calculation of its harmonic spectrum, by frozen waves, found no imaginary mode at its own wavevectors.", "The remaining notes are on the crystal's structure and ground state.", "In its magnetic order, a distortion shifts atoms by up to 0.07 Å, which is averaged out in the structure that is given."]}, "run_times": {"this_property": ["Drawing of randomly displaced supercells: 3 s on 4 vCPUs (Intel Xeon).", "r²SCAN+U single point, 28 runs (spin-polarised): from 27 min (224 atoms, 2×2×2 k-mesh) to 4.9 h (280 atoms, 12 k-points) on 32 vCPUs (Intel Xeon), summing to 57 h.", "r²SCAN+U single point, out of memory, 2 runs (280 atoms, 18 k-points, spin-polarised): 2.2 min each on 32 vCPUs (Intel Xeon).", "PBEsol+U single point, 8 runs (56 atoms, spin-polarised): from 75 s (20 k-points) to 5.8 min (60 k-points) on 16 vCPUs, summing to 21 min.", "PBEsol+U search for the lowest filling of the orbitals (56 atoms, 4 k-points, spin-polarised, light settings): 2.8 min on 4 vCPUs (Intel Xeon).", "PBEsol+U relaxation (56 atoms, 36 k-points, spin-polarised, 7 steps): 28 min on 16 vCPUs (Intel Xeon).", "PBEsol+U single point with band energies, 5 runs (56 atoms, 60 k-points, spin-polarised): from 6.1 min (bands at 6 k-points) to 18 min (bands at 75 k-points) on 16 vCPUs (Intel Xeon), summing to 53 min.", "PBEsol+U DFPT permittivity and Born charges with their ground state (56 atoms, 60 k-points, 192-point k-mesh for the field's response in a reduced basis, spin-polarised): 85 min on 32 vCPUs (Intel Xeon).", "phono3py and FourPhonon, phonon Boltzmann transport with three-phonon scattering and randomly sampled four-phonon processes, after a fit of force constants to given forces (14 atoms, 486 three-phonon q-points): 4.6 min on 16 vCPUs (AMD EPYC).", "Together these used 1910 vCPU-hours."]}}